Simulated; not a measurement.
{"property": "adsorption energy", "adsorbate": "H2", "adsorbate_name": "hydrogen", "adsorbate_formula": "H2", "surface": "TiN(111), with a full layer of NH in the places of the next N", "series": ["Adsorption of light diatomic gases on TiN(111), with a full layer of NH in the places of the next N, changing the molecule", "Adsorption of H2 on NHx-ended nitrides, changing the nitride", "Adsorption of H2 on TiN(111), changing how the surface is ended"], "definition": "The energy of the slab with one adsorbate, less those of the relaxed clean slab and the free adsorbate, so that a negative one means binding. It has no zero-point, thermal or spin–orbit term.", "method": "Plane-wave PAW DFT, with a dipole correction and Gaussian smearing of 0.2 eV, extrapolated to none. r²SCAN+rVV10 relaxed the slabs at a cutoff of 570 eV with a shifted 2×2 mesh, and their energies are single points with a shifted 3×3 mesh. rev-vdW-DF2 and vdW-DF2 each relaxed the lowest structure and its references again, with no search of its own (so a looser form may be lower in it) and with the slab scaled to its own lattice, at 510 eV (570 for vdW-DF2). The free adsorbate is in a box, at Γ with 0.01 eV of smearing. The DFT code's cutoffs are the middle of a smooth edge, and its single points have its search for lower electronic states. The slab's runs have no spin.", "slab": "The slab was cut from the bulk crystal, with 7 atomic layers, of which 4 are Ti. The lowest 3 are held at the bulk's places. A held layer of O covers its back. Its cell has 48 Ti, 48 N, 12 H and 12 O, and one adsorbate on one side, which is 1.08 per nm².", "search": "The learned potential PET-MAD with D3 and another learned potential proposed poses from 208 starts and 24 further moves. DFT took a few steps in 10 trials, and went on to relax 4. The search was for the whole molecule, and didn't look for its reactions, whose products may lie much lower. Starts were put in contact, so a barrier may lie between the gas and a structure here.", "known_errors": "This sort of face wasn't checked against measurements. On others r²SCAN+rVV10 mostly bound small adsorbates too strongly, with mean errors of 23% for atoms, radicals and CO on bare metals, 31% for other molecules there and 41% on bare conducting compounds. Against the RPA on its own structures, on Cu, Ru, Mo and TiN, r²SCAN+rVV10 bound molecules more strongly by 0.42 eV on average (44%, in 38 cases), and atoms and radicals by 0.45 eV (12%, in 17). rev-vdW-DF2 did so by 21% and 13%. In 70 random cases, two searches that were at least as thorough as this one differed by over 0.05 eV in five (by up to 1.2 eV, or about 50%), and in a sixth only one of them found a minimum with the molecule whole. So a lower structure is missed in a few per cent or more. In 25 cases, 1.3 to 2 times the area moved the energy by 0.02 eV on average (1%), and 0.19 at most. On ten metallic faces two more held layers moved CO's and O's energies by 0.06 eV on average (2%), and by 0.13 at most.", "notes": ["The full, ordered layer is an idealised ending."], "adsorption_energy_eV": {"r²SCAN+rVV10": -0.06, "rev-vdW-DF2": -0.06, "vdW-DF2": -0.07}, "agreement": "The 3 functionals agree on the sign. They span 0.01 eV, or 17% of r²SCAN+rVV10's value.", "in_r²SCAN+rVV10": {"geometry": {"about": "A bond here is a distance within 0.4 Å of the sum of two covalent radii, or 0.3 Å with H.", "binding": "No atom of it is within bonding distance of the surface, and it has no ordinary hydrogen bond.", "pair_that_comes_nearest_to_a_bond_ang": {"adsorbate H to surface Ti": 3.55}, "height_of_its_lowest_H_over_the_outermost_N_ang": 2.49, "its_most_changed_bonds_free_and_adsorbed_ang": {"H–H": [[0.741, 0.745]]}, "largest_move_in_the_slab_but_for_H_ang": {"Ti": 0.01}, "shortest_distance_to_its_periodic_images_ang": 10.35}, "parts_of_the_energy_eV": {"straining_the_slab": 0.0, "straining_the_adsorbate": 0.0, "joining_the_two_in_those_shapes": -0.06}, "rVV10's_term_within_the_whole_eV": -0.04, "bader_charges_e": {"net_on_the_adsorbate's_atoms": -0.01}, "dipole_of_the_free_adsorbate_debye": 0.0, "work_function_clean_and_covered_eV": [2.49, 2.5], "d_band_centre_of_the_clean_site_from_the_fermi_level_eV": {"Ti": 1.08}, "vibrations": {"about": "Harmonic and unscaled. The slab is fixed. Modes against the surface are rough, and those under 100 cm⁻¹ aren't listed.", "free_per_cm": [4434], "adsorbed_per_cm": [4373, 255, 253, 159], "change_of_zero_point_energy_on_adsorption_eV": 0.05}, "structure": {"about": "In Å, from the slab's nearest atom, with z along the outward normal.", "cell_ang": [[10.347, 0.0, 0.0], [-5.174, 8.961, 0.0], [0.0, 0.0, 27.0]], "adsorbate": ["H 0.88 -1.53 1.48", "H 0.88 -1.52 2.22"], "nearest_atoms_of_the_slab": ["H 0.00 0.00 0.00", "H 2.65 -1.53 0.00", "H 0.00 -3.06 0.00", "N 0.03 -3.02 -1.01", "N 0.03 -0.03 -1.01", "N 2.62 -1.52 -1.01", "Ti 0.89 -1.52 -2.07", "H 2.61 1.46 0.00", "H -2.56 -1.53 0.00", "H 2.61 -4.52 0.00"]}}, "as_the_other_functionals_relaxed_it": {"rev-vdW-DF2": {"lattice_longer_by_percent": 0.1, "distance_from_its_H_to_H_ang": 2.41}, "vdW-DF2": {"lattice_longer_by_percent": 2.5, "distance_from_its_H_to_H_ang": 2.41}}, "orbital_levels_from_the_vacuum_eV": {"about": "An empty level within 1.2 eV of the vacuum is left out.", "r²SCAN+rVV10": {"free_adsorbate": {"highest_filled": -10.78}}}, "runs_below": "They are those on the slab with its adsorbate, and any that ran out of memory. The references' had like inputs, and are left out with their warnings. The first steps were stopped after six on purpose, which the DFT code can call a failure.", "run_times": ["relaxations with a learned potential, and not DFT (122 atoms): 5 s on one shared H100.", "search for poses with the learned potential PET-MAD-S 1.6.0 and D3 (122 atoms): 771 s on 16 vCPUs (AMD EPYC).", "r²SCAN+rVV10 first steps from several poses in the DFT code, 3 runs (122 atoms): 479 to 1,210 s each on 8 vCPUs (AMD EPYC, Intel Xeon).", "r²SCAN+rVV10 relaxation, 2 runs (122 atoms): 321 to 401 s each on 8 vCPUs (AMD EPYC).", "r²SCAN+rVV10 forces at displaced structures, for vibrations, in the DFT code (122 atoms): 898 s on 8 vCPUs (AMD EPYC).", "r²SCAN+rVV10 single point, 2 runs (122 atoms): 431 to 804 s each on 8 vCPUs (AMD EPYC).", "rev-vdW-DF2 relaxation (122 atoms): 231 s on 8 vCPUs (AMD EPYC).", "rev-vdW-DF2 single point (122 atoms): 128 s on 8 vCPUs (AMD EPYC).", "vdW-DF2 relaxation (122 atoms): 413 s on 8 vCPUs (AMD EPYC).", "vdW-DF2 single point (122 atoms): 151 s on 8 vCPUs (AMD EPYC)."]}